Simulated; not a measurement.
{"formula": "ZrO2", "space_group": "Fm-3m", "property": "surface energy and band edges", "of": {"face": "(2 1 1)", "termination": "O (out of ZrO2), with ZrO (out of ZrO2) at 1.04 Å and ZrO2 at 2.08 Å beneath it as cut"}, "method": {"name": "r²SCAN on a slab, with HSE06 for the band edges that are marked so", "program": "dft", "known_error": "In our tests on ten faces, ionisation energies were on average 0.4 eV off in HSE06 and 0.8 in r²SCAN, and up to 1.1 and 1.7 too low (MgO), and seven faces' affinities 0.3 and 0.4 eV off on average, and up to 0.9 and 1.2; the surface energy is untested."}, "notes": ["The band edges are the crystal's own, and leave out the face's states in the gap.", "The cut isn't flat, but goes round some atoms.", "The cut breaks 25.2 Zr–O (2.20 Å) bonds per nm², for the two new faces together.", "The slab is bare and stoichiometric. A learned potential (PET-OMat) chose its cut and starting positions, from which r²SCAN relaxed it, with its middle held. A reconstruction may have been missed.", "The remaining notes are on the crystal's structure and ground state.", "A real form can lie above another if it is made at high pressure or temperature. DFT can also misrank two forms, as r²SCAN puts rutile above anatase, and hcp Co above bcc.", "The gap in r²SCAN is typically 20 to 30% too narrow, by our tests."], "caution": "Some of these results are doubtful; see the notes after them.", "values": {"surface_energy_J_per_m2": null, "ionisation_energy_eV": 7.91, "electron_affinity_eV": 4.03, "ionisation_energy_hse06_eV": 8.67, "electron_affinity_hse06_eV": 3.68, "gap_at_face_eV": 3.16, "filled_surface_states_above_valence_top_eV": 0.73, "tensile_surface_stress_averaged_over_directions_N_per_m": 4.4, "outer_atoms_move_out_from_slab_middle_A": {"O": 0.02}}, "measured": ["Measured on ZrO2 (phase not stated): electron affinity 2.07 eV.", "Measured on ZrO2 (phase not stated): electron affinity 2.5 eV."], "structure": {"cell": {"a": 5.089}, "sites": [["Zr", "4a", 0, 0, 0], ["O", "8c", 0.25, 0.25, 0.25]], "relaxed_in": "r²SCAN", "starting_structure": "a measured one from the Crystallography Open Database", "slab": {"atoms": 45, "thickness_A": 15.6, "surface_cell": {"a": 3.6, "b": 8.81, "gamma": 90.0}}}, "ground_state": {"method": "r²SCAN", "program": "dft", "energy_above_hull_meV_per_atom": 56, "magnetic_order": "none"}, "notes_on_the_results": {"notes": ["Relaxed in a learned potential, the crystal would itself distort in this face's cell. That may have lowered the surface energy by up to 0.18 J/m², so it isn't given as a value. The slab's free planes may have distorted too, so its other values are less sure.", "The surface energy isn't converged with thickness: a thinner slab gives 1.41 J/m².", "Another cut of this face, which the learned potential puts about as low or lower, wasn't calculated to the end or failed a check.", "The remaining notes are on the crystal's structure and ground state.", "The crystal lies 56 meV per atom above another structure of this formula, a measured one (COD 2300296) in space group P2_1/c."]}, "run_times": {"this_property": ["The learned potential PET-OMat, first guess at the structure, which DFT may not use (3 atoms): 13 s on 4 vCPUs (AMD EPYC).", "The learned potential PET-OMat, screening and relaxations of candidate slabs, 3 runs (at most 128 atoms): from 43 s (1 face) to 1.7 min (7 faces) on 16 vCPUs, summing to 3.4 min.", "r²SCAN relaxation in a fixed cell, 2 runs (25 k-points, cell with vacuum): 7 s (15 atoms, 4 steps) and 9 s (21 atoms, 2 steps) on 4 vCPUs (AMD EPYC).", "r²SCAN relaxation in a fixed cell, 6 runs (cell with vacuum): from 9 s (30 atoms, 10 k-points, 6 steps) to 48 s (90 atoms, 6 k-points, 7 steps) on 16 vCPUs (AMD EPYC), summing to 2.1 min.", "r²SCAN single point, 12 runs: from 4 s (3 atoms, 324 k-points) to 33 s (60 atoms, 4 k-points, cell with vacuum) on 4 vCPUs, summing to 2.6 min.", "r²SCAN single point, 4 runs (cell with vacuum): from 11 s (60 atoms, 9 k-points) to 28 s (90 atoms, 9 k-points) on 16 vCPUs (AMD EPYC), summing to 65 s.", "r²SCAN single point with band energies, 2 runs: 3 s (3 atoms, 6×6×6 k-mesh, bands at 1 k-point) and 14 s (21 atoms, 36 k-points, bands at 19 k-points, cell with vacuum) on 4 vCPUs (AMD EPYC).", "r²SCAN single point with band energies, 3 runs (cell with vacuum): from 25 s (45 atoms, 18 k-points, bands at 31 k-points) to 60 s (90 atoms, 9 k-points, bands at 17 k-points) on 16 vCPUs (AMD EPYC), summing to 1.9 min.", "HSE06 single point with band energies (3 atoms, 6×6×6 k-mesh, bands at 2 k-points): 5 s on 16 vCPUs (AMD EPYC).", "HSE06 single point, 4 runs (cell with vacuum): from 19 s (15 atoms, 16 k-points) to 17 min (60 atoms, 4 k-points) on 16 vCPUs (AMD EPYC), summing to 25 min.", "Together these used 9.1 vCPU-hours.", "These runs were for 4 cuts of its faces together."]}}